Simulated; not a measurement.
{"formula": "NpCl4", "space_group": "I4_1/amd", "property": "effective masses", "method": {"name": "r²SCAN+rVV10 without spin–orbit coupling or phonons, as the bare bands' conductivity masses, averaged over each edge's carriers at 300 K", "program": "The DFT code and BoltzTraP2 26.3.1"}, "notes": ["A carrier's mass is the harmonic mean over directions.", "The distance to the next band is the least at one k-point, among the states within 0.1 eV of the edge.", "The masses are averaged over magnetic domains.", "A density-of-states mass is that of one band with both spins which would hold as many carriers.", "The moments are held in their order, which a real crystal may have lost at 300 K. Another order, even of nearly the same energy, can halve or double a heavy mass.", "In reality an actinide's 5f bands are much changed by spin–orbit coupling and by correlation, which are left out, so the figures for any edge that is made of them are only a rough guide.", "Coordinates of k are in the reciprocal axes of the conventional cell.", "The remaining notes are on the crystal's structure and ground state.", "A partly filled 5f shell has several states in r²SCAN, and a calculation can end in one that is up to 0.1 eV per atom above the lowest, with another gap and another ranking of the magnetic orders.", "The ground state's moments on neptunium are the spins alone, without the orbital moments that spin–orbit coupling brings. The real moments on neptunium, and their order, may be quite different, or they may vanish.", "r²SCAN puts the filled 5f levels of neptunium too high and the empty ones too low, so the real gap may be much wider than r²SCAN's, as it was by 1.5 to 2 eV in our tests of three dioxides.", "r²SCAN+rVV10 can choose the wrong magnetic order, or give one to a crystal that really has none."], "caution": "Some of these results are doubtful; see the notes after them.", "values": {"electron_mass_mₑ": 8.7, "electron_masses_by_direction_mₑ": {"in the ab plane": 6.2, "along c": 40}, "electron_density_of_states_mass_mₑ": 6.4, "effective_density_of_conduction_states_at_300_K_per_cm3": 4e+20, "conduction_bottom_at": "zone-boundary point k = (0.5, 0, 0.5)", "distance_to_the_next_conduction_band_of_its_spin_eV": 0.02, "distance_to_the_conduction_bottom_of_the_other_spin_eV": 0.86, "hole_mass_mₑ": 8.0, "hole_masses_by_direction_mₑ": {"in the ab plane": 8.4, "along c": 7.3}, "hole_density_of_states_mass_mₑ": 7.2, "effective_density_of_valence_states_at_300_K_per_cm3": 4.9e+20, "valence_top_at": "near k = (0.37, 0.23, 0.47)", "distance_to_the_next_valence_band_of_its_spin_eV": 0.03, "distance_to_the_valence_top_of_the_other_spin_eV": 0.48}, "structure": {"origin_choice": 2, "cell": {"a": 8.283, "c": 7.454}, "sites": [["Np", "4a", 0, 0.75, 0.125], ["Cl", "16h", 0, 0.0622, 0.1974]], "relaxed_in": "r²SCAN+rVV10", "starting_structure": "a measured one from the Crystallography Open Database"}, "ground_state": {"method": "r²SCAN+rVV10", "program": "dft", "energy_above_hull_meV_per_atom": 0, "magnetic_order": "ferromagnetic", "kind_of_order_is_decided_in_this_method": false}, "notes_on_the_results": {"notes": ["The valence band comes within 0.02 eV of its top at the zone-boundary point k = (0.5, 0, 0.5) too.", "HSE06 puts the valence top at Γ, so the holes' masses may differ from these.", "The gap of these bands, 1.11 eV, is well under HSE06's, 2.60, so their edges may be other states than the real ones, or have other shapes.", "The remaining notes are on the crystal's structure and ground state.", "A distortion to a lower symmetry strains the crystal by up to 0.3% and shifts atoms by up to 0.07 Å, which is averaged out in the structure that is given."], "on_the_method": {"known_error": "We have no test on magnets or on bands as narrow as its electrons' and holes', whose masses depend strongly on the functional, and whose real carriers often hop as small polarons."}}, "run_times": {"this_property": ["r²SCAN+rVV10 single point with band energies, 6 runs (10 atoms, 180 k-points, spin-polarised): from 30 s (bands at 68 k-points) to 75 s (bands at 320 k-points) on 16 vCPUs, summing to 5.6 min.", "BoltzTraP2, band interpolation and Boltzmann transport (10 atoms, 14 bands, 417 irreducible k-points): 7 s on 4 vCPUs (AMD EPYC).", "Together these used 91 vCPU-minutes."]}}